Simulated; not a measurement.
{"formula": "K2Mo2O7", "space_group": "P-1", "property": "phonon spectrum", "method": {"name": "harmonic phonons by finite displacements in r²SCAN", "program": "The DFT code for the forces and phonopy 4.13 for the interpolation, with our own scripts for the force constants and sums", "known_error": "In our tests of r²SCAN on insulators without moments, the highest optical frequency at Γ, without any longitudinal shift, was typically 1.3% from the measured one (91 crystals) and the entropy at 298 K 1.2% (62), with nine in ten within about 6 and 4%, but one soft polar mode was 30% too low."}, "notes": ["The force constants are from frozen waves at 8 distinct wavevectors, on a superlattice that is at least 13 Å across.", "The LO–TO splitting is from Born charges and ε∞ found by perturbation theory with r²SCAN.", "The optical frequencies at Γ are without the shift of the longitudinal modes.", "The sums over the modes are given whether or not the crystal survives to each temperature, and leave out anharmonicity and thermal expansion.", "An instability between the calculated wavevectors could be missed, as could a weak one to a uniform strain.", "The Debye temperature is that of a Debye spectrum with the same mean frequency, and can lie far from the usual one, which rests on the sound waves.", "The dispersion's lines are in the reciprocal axes of the conventional cell, and run from Γ up to the wave that doubles the primitive cell. A point with * is interpolated, which is least sure for the lowest branches, and can make a real mode imaginary. At ζ = 0 the longitudinal modes have their shift for that direction.", "Wavevectors q are in the reciprocal axes of the conventional cell.", "The remaining notes are on the crystal's structure and ground state.", "In a wide-gap oxide of Ti, V, Nb, Ta, Mo or W, the gap in r²SCAN is typically 0 to 15% below the measured edge of absorption, by our tests."], "values": {"has_imaginary_modes": false, "highest_frequency_cm-1": 962, "optical_frequencies_at_gamma_cm-1": [46, 73, 74, 76, 81, 84, 86, 103, 103, 106, 106, 112, 118, 128, 130, 133, 134, 144, 152, 152, 167, 176, 184, 196, 196, 204, 205, 221, 227, 232, 239, 242, 292, 317, 320, 323, 334, 337, 351, 355, 367, 374, 378, 397, 408, 410, 438, 467, 481, 669, 714, 732, 792, 833, 855, 867, 873, 882, 884, 921, 926, 945, 949], "highest_longitudinal_frequency_at_gamma_cm-1": 958, "frequencies_at_zone_boundary_cm-1": {"q = (1/2, 0, 0)": [28, 44, 53, 61, 70, 73, 74, 82, 84, 87, 91, 92, 100, 105, 112, 115, 122, 130, 136, 148, 151, 157, 162, 173, 177, 182, 185, 194, 206, 216, 219, 231, 237, 238, 260, 279, 301, 308, 330, 333, 351, 355, 361, 366, 378, 379, 404, 407, 411, 434, 462, 496, 683, 717, 735, 791, 847, 860, 872, 874, 892, 901, 929, 938, 944, 955], "q = (1/2, 0, 1/2)": [31, 37, 55, 62, 70, 73, 83, 85, 92, 94, 100, 102, 104, 115, 118, 122, 123, 126, 133, 140, 152, 161, 164, 167, 172, 179, 180, 194, 203, 204, 221, 223, 235, 240, 241, 293, 319, 320, 321, 334, 340, 349, 362, 367, 375, 378, 403, 407, 408, 437, 463, 493, 676, 720, 733, 786, 836, 860, 866, 868, 891, 907, 928, 930, 952, 952], "q = (0, 0, 1/2)": [35, 44, 45, 63, 63, 73, 78, 88, 89, 95, 97, 103, 106, 106, 115, 134, 134, 136, 138, 141, 141, 149, 161, 164, 179, 186, 188, 193, 203, 214, 220, 225, 227, 240, 256, 288, 306, 309, 328, 338, 351, 357, 361, 362, 377, 379, 398, 406, 411, 434, 464, 492, 682, 720, 733, 786, 850, 866, 870, 871, 902, 912, 923, 935, 944, 948], "q = (0, 1/2, 0)": [37, 46, 48, 60, 66, 72, 76, 79, 80, 93, 94, 100, 106, 108, 114, 118, 123, 125, 133, 144, 148, 150, 157, 169, 176, 184, 200, 201, 203, 207, 210, 219, 236, 247, 263, 305, 313, 320, 334, 337, 346, 347, 355, 364, 364, 392, 395, 413, 414, 440, 466, 481, 688, 731, 783, 793, 841, 856, 869, 869, 896, 896, 926, 930, 938, 958], "q = (1/2, 1/2, 1/2)": [42, 48, 61, 64, 73, 79, 82, 86, 93, 97, 102, 103, 109, 109, 115, 117, 120, 124, 126, 135, 154, 158, 164, 169, 174, 183, 183, 190, 200, 207, 216, 220, 234, 250, 269, 300, 312, 319, 333, 337, 342, 345, 350, 362, 367, 392, 395, 410, 415, 442, 464, 491, 673, 730, 753, 776, 838, 859, 869, 875, 888, 907, 927, 930, 939, 959], "q = (0, 1/2, 1/2)": [47, 57, 59, 65, 69, 77, 79, 87, 87, 91, 92, 104, 108, 112, 113, 124, 125, 131, 139, 140, 141, 156, 160, 164, 172, 183, 188, 199, 201, 214, 219, 225, 232, 248, 254, 299, 303, 314, 329, 335, 347, 350, 357, 370, 370, 392, 394, 408, 409, 446, 476, 478, 669, 730, 764, 776, 850, 861, 872, 875, 896, 899, 922, 930, 942, 959], "q = (1/2, 1/2, 0)": [48, 52, 52, 66, 68, 69, 77, 80, 84, 86, 90, 101, 102, 107, 116, 120, 130, 131, 134, 138, 150, 151, 157, 166, 175, 183, 186, 192, 198, 216, 218, 231, 239, 255, 256, 295, 298, 313, 327, 333, 346, 348, 352, 367, 374, 392, 397, 408, 409, 446, 468, 486, 667, 734, 762, 777, 859, 862, 869, 874, 889, 899, 922, 930, 942, 961]}, "dispersion_cm-1": {"(ζ, 0, 0)": {"ζ = 0": [0, 0, 0, 46, 74, 74, 76, 84, 85, 86, 103, 104, 106, 112, 113, 120, 128, 130, 133, 140, 144, 152, 153, 173, 176, 184, 196, 197, 204, 214, 225, 227, 233, 239, 242, 292, 317, 319, 327, 334, 337, 351, 361, 367, 378, 379, 406, 408, 410, 438, 467, 483, 683, 714, 732, 793, 855, 861, 867, 876, 882, 910, 926, 937, 949, 954], "ζ = 1/4*": [18, 30, 37, 50, 65, 74, 78, 80, 84, 87, 94, 102, 105, 109, 115, 118, 125, 127, 136, 141, 147, 155, 162, 173, 178, 183, 190, 194, 206, 215, 222, 227, 234, 239, 252, 288, 306, 317, 327, 333, 346, 354, 358, 367, 376, 382, 404, 409, 410, 436, 463, 491, 683, 716, 734, 792, 851, 861, 867, 877, 885, 906, 931, 937, 945, 955], "ζ = 1/2": [28, 44, 53, 61, 70, 73, 74, 82, 84, 87, 91, 92, 100, 105, 112, 115, 122, 130, 136, 148, 151, 157, 162, 173, 177, 182, 185, 194, 206, 216, 219, 231, 237, 238, 260, 279, 301, 308, 330, 333, 351, 355, 361, 366, 378, 379, 404, 407, 411, 434, 462, 496, 683, 717, 735, 791, 847, 860, 872, 874, 892, 901, 929, 938, 944, 955]}, "(0, ζ, 0)": {"ζ = 0": [0, 0, 0, 46, 74, 76, 76, 83, 84, 90, 103, 103, 106, 111, 112, 119, 128, 130, 133, 133, 144, 152, 152, 176, 180, 184, 196, 199, 204, 217, 223, 227, 232, 242, 265, 292, 317, 323, 328, 335, 337, 351, 358, 367, 378, 378, 398, 408, 410, 438, 467, 485, 714, 732, 770, 792, 839, 855, 867, 875, 882, 907, 926, 926, 949, 954], "ζ = 1/4*": [22, 28, 44, 54, 67, 73, 76, 82, 86, 91, 94, 99, 107, 110, 115, 117, 125, 127, 132, 141, 143, 151, 157, 173, 177, 183, 198, 201, 205, 212, 217, 221, 237, 245, 261, 300, 315, 322, 332, 335, 341, 349, 356, 365, 370, 388, 397, 409, 413, 439, 466, 483, 701, 731, 779, 792, 840, 856, 868, 871, 887, 904, 926, 928, 943, 957], "ζ = 1/2": [37, 46, 48, 60, 66, 72, 76, 79, 80, 93, 94, 100, 106, 108, 114, 118, 123, 125, 133, 144, 148, 150, 157, 169, 176, 184, 200, 201, 203, 207, 210, 219, 236, 247, 263, 305, 313, 320, 334, 337, 346, 347, 355, 364, 364, 392, 395, 413, 414, 440, 466, 481, 688, 731, 783, 793, 841, 856, 869, 869, 896, 896, 926, 930, 938, 958]}, "(0, 0, ζ)": {"ζ = 0": [0, 0, 0, 46, 73, 74, 76, 82, 84, 87, 103, 106, 106, 112, 115, 124, 130, 130, 133, 140, 144, 152, 160, 171, 176, 184, 196, 199, 204, 210, 222, 227, 232, 242, 242, 292, 317, 320, 330, 334, 337, 351, 365, 367, 375, 378, 398, 408, 410, 438, 467, 488, 684, 714, 732, 792, 855, 863, 867, 882, 883, 921, 926, 927, 945, 949], "ζ = 1/4*": [19, 27, 42, 47, 72, 73, 79, 82, 89, 92, 97, 103, 106, 113, 117, 119, 130, 132, 136, 142, 147, 149, 162, 170, 178, 184, 192, 196, 203, 214, 220, 222, 234, 240, 248, 292, 307, 318, 326, 336, 347, 354, 360, 366, 375, 380, 398, 408, 410, 436, 465, 490, 683, 717, 733, 789, 853, 863, 869, 875, 893, 917, 924, 932, 945, 949], "ζ = 1/2": [35, 44, 45, 63, 63, 73, 78, 88, 89, 95, 97, 103, 106, 106, 115, 134, 134, 136, 138, 141, 141, 149, 161, 164, 179, 186, 188, 193, 203, 214, 220, 225, 227, 240, 256, 288, 306, 309, 328, 338, 351, 357, 361, 362, 377, 379, 398, 406, 411, 434, 464, 492, 682, 720, 733, 786, 850, 866, 870, 871, 902, 912, 923, 935, 944, 948]}}, "density_of_states": {"bin_width_cm-1": 50, "percent_of_modes": [3, 14, 15, 11, 9, 3, 8, 8, 5, 3, 0, 0, 0, 1, 2, 2, 1, 7, 6, 1]}, "mean_frequency_cm-1": 350, "mean_frequency_by_element_cm-1": {"K": 121, "Mo": 279, "O": 436}, "debye_temperature_of_the_mean_frequency_K": 672, "widest_gap_cm-1": 165, "branch_groups": [{"branches": 35, "range_cm-1": [0, 269], "kinetic_energy_percent": {"O": 43, "K": 34, "Mo": 23}}, {"branches": 14, "range_cm-1": [279, 415], "kinetic_energy_percent": {"O": 90}}, {"branches": 1, "range_cm-1": [434, 446], "kinetic_energy_percent": {"O": 93}}, {"branches": 2, "range_cm-1": [462, 501], "kinetic_energy_percent": {"O": 83, "Mo": 17}}, {"branches": 4, "range_cm-1": [666, 799], "kinetic_energy_percent": {"O": 84, "Mo": 16}}, {"branches": 10, "range_cm-1": [833, 962], "kinetic_energy_percent": {"O": 86, "Mo": 14}}], "zero_point_energy_meV_per_atom": 65.2, "vibrational_free_energy_meV_per_atom": {"50 K": 65, "100 K": 62, "200 K": 48, "298 K": 27, "600 K": -75, "1000 K": -265}, "vibrational_entropy_J_per_K_mol_atoms": {"50 K": 2.8, "100 K": 8.2, "200 K": 17.4, "298 K": 24.5, "600 K": 39.3, "1000 K": 51.3}, "isochoric_heat_capacity_J_per_K_mol_atoms": {"50 K": 5.1, "100 K": 10.4, "200 K": 16.2, "298 K": 19.1, "600 K": 22.9, "1000 K": 24.1}, "isochoric_specific_heat_at_298_K_J_per_g_K": 0.551, "mean_on_site_force_constant_N_per_m": {"K": 39, "Mo": 870, "O": 257}, "rms_displacement_along_one_axis_at_298_K_Å": {"K": 0.154, "Mo": 0.108, "O": 0.14}, "rms_displacement_along_one_axis_at_0_K_Å": {"K": 0.065, "Mo": 0.039, "O": 0.067}, "rms_displacement_by_axis_at_298_K_Å": {"K": {"a": 0.153, "b": 0.154, "c": 0.153}, "Mo": {"a": 0.111, "b": 0.098, "c": 0.114}, "O": {"a": 0.145, "b": 0.131, "c": 0.147}}}, "structure": {"cell": {"a": 6.979, "b": 7.244, "c": 7.56, "alpha": 82.08, "beta": 68.34, "gamma": 85.66}, "sites": [["K", "2i", 0.1943, 0.3374, 0.3445], ["K", "2i", 0.2612, 0.8805, 0.0641], ["Mo", "2i", 0.2531, 0.4121, 0.8074], ["Mo", "2i", 0.3269, 0.8497, 0.5535], ["O", "2i", 0.0109, 0.5901, 0.1492], ["O", "2i", 0.1183, 0.9608, 0.7107], ["O", "2i", 0.2136, 0.708, 0.4531], ["O", "2i", 0.3232, 0.2703, 0.9814], ["O", "2i", 0.3511, 0.6494, 0.7665], ["O", "2i", 0.3789, 0.3142, 0.593], ["O", "2i", 0.4431, 0.0312, 0.3579]], "relaxed_in": "r²SCAN", "starting_structure": "a measured one from the Crystallography Open Database"}, "ground_state": {"method": "r²SCAN", "program": "dft", "energy_above_hull_meV_per_atom": 0, "magnetic_order": "none"}, "notes_on_the_results": {"notes": ["The zone's boundary is listed only where a wave doubles the cell. The softest mode there has 54% of its kinetic energy on Mo, 32% on O and 14% on K. O moves furthest."]}, "run_times": {"this_property": ["r²SCAN single point, 298 runs: from 6 s (22 atoms, 48 k-points) to 46 s (44 atoms, 24 k-points) on 16 vCPUs, summing to 96 min.", "r²SCAN DFPT permittivity and Born charges with their ground state (22 atoms, 36 k-points, further k-points of its own for the field's response): 12 s on 16 vCPUs (AMD EPYC).", "phonopy, phonon spectrum and thermal properties from given force constants (22 atoms): 9 s on 4 vCPUs (AMD EPYC).", "phonopy, phonon density of states from given force constants (22 atoms): 4 s on 4 vCPUs (AMD EPYC).", "phonopy, phonon dispersion from given force constants (22 atoms): 2 s on 4 vCPUs (AMD EPYC).", "Together these used 26 vCPU-hours."]}}